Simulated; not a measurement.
{"material": "amorphous SiO₂/largely crystalline HfO₂ with an oxide layer of 75% Th and 25% Al", "family": "dipole layers between amorphous silica and largely crystalline hafnia", "design": {"dopant": "Th", "codopant": "Al", "share": 25}, "added_cations_1e14_per_cm2": {"Al": 1.81, "Th": 5.44}, "method": "Learned potentials made this structure. NEP89 quenched the two films, and PET-MAD relaxed them, and then, with every mass set to 25 u, melted the middle of the stack at 5000 K, held it at 3200 K for 4.5 ps, cooled it to 1400 K in 9 ps and then to 100 K, and relaxed it. r²SCAN at 500 eV (PAW, Γ point, dipole correction) then relaxed it for up to 12 steps, towards 0.12 eV/Å. Atoms tagged 0 stayed where the potentials put them, and those tagged 2 moved as one body. The undoped stacks' and crystalline oxides' values were calculated beforehand in the DFT code, with the same PAW files. A threshold shift is the vacuum step of a blank, which is the same stack with a layer of HfO₂, less this stack's.", "check_against_measurements": "This method missed its check: for six elements, differences between mean shifts were 0.32 V off, where 0.25 was allowed and predicting no change gives 0.44. That supports a large change's direction, and not its size. The other quantities are unchecked. Measured with Al alone, in other stacks: +40 mV for each 10¹⁴/cm² (Suarez-Segovia et al., IEEE Electron Device Letters), and +0.12 V for 0.56 nm of its oxide (Zheng et al., IEEE Transactions on Electron Devices, 2022). No measured shift was compared for Th.", "limits": "There is no silicon channel, gate metal or fixed charge, and the layer was put at the interface by hand. The potentials have no explicit long-range electrostatics. PET-MAD's energies favour large dipoles more than r²SCAN's do, so it probably exaggerates differences between layers. The slab's free faces can set its gap. The melt's height is fixed by an assumed volume for each oxide, which the added thickness mostly repeats.", "note": "This is one small glass. Its step scatters from glass to glass by 0.6 to 1.2 V, depending on the layer, so only the mean of many is a prediction. A state's shares are as the DFT code divides it among the atoms, and another division would give other shares.", "zero_of_the_shifts": "The blank only adds HfO₂ to HfO₂, which should shift nothing, yet its vacuum step lies 0.26 ± 0.05 V from that of the stack with no layer, for an unknown cause. So the zero of these shifts is unsure by about that much, and those from the blank were mostly more negative than the measured ones. This layer's mean shift is negative from the blank and positive from the stack with no layer, so the calculation doesn't show which way it moves a threshold.", "threshold_shift_of_all_cells_V": {"mean": -0.252, "standard_error": 0.064, "cells": 127, "mean_from_the_stack_with_no_layer": 0.019}, "r2SCAN": {"vacuum_step_hafnia_less_silica_eV": -0.548, "slab_gap_eV": 3.717, "highest_filled_state_shares": {"O": 0.95, "Si": 0.02, "Hf": 0.02, "Th": 0.0, "Al": 0.01}, "lowest_empty_state_shares": {"O": 0.48, "Si": 0.1, "Hf": 0.0, "Th": 0.43, "Al": 0.0}, "threshold_shift_V": -0.718, "largest_force_left_eV_per_angstrom": 0.106, "dopants": {"Al": {"effective_coordination_number": 3.95, "oxygen_bond_angstrom": 1.77, "share_of_its_oxygens_on_Si": 0.62, "share_of_its_oxygens_on_Hf": 0.5}, "Th": {"effective_coordination_number": 5.06, "oxygen_bond_angstrom": 2.297, "share_of_its_oxygens_on_Si": 0.38, "share_of_its_oxygens_on_Hf": 0.58}}, "Si_O_Si_bridges": 37, "oxygens_on_one_Si": 22, "O_O_bonds": 0}, "structure_from_the_learned_potentials": {"cell_angstrom": [10.5, 10.5, 30.0], "elements": "O O Si O O O O O O Si Si O Si Si Si O O O Si O O O Si O O O Si Si O O Si O O O Si O Si O O Si O O O O O Si O Si O Si Si O O Si Si Si O O O O O Si O O O O Si Si O O O O Hf O O Hf Hf O O Hf O O O Hf O O O O O O O O O Hf O O O Hf Hf O O Hf O Hf O O Hf O Hf O Hf O O O Hf O Hf Hf O O O O O Hf Hf O Hf Hf Hf Hf O O O O O O Hf O O O O Hf O O O Th O Th O O O Th O Th O Th O Th O Al O Al O O O O O", "tags": "01111011100000101111101111100001011011100010001001100011011011101101010121122121111122211211222211222111122221212111122222112112111111221122222211111111111111111111111", "positions_angstrom": [[4.499, 5.243, 8.322], [3.602, 1.406, 11.387], [5.53, 9.984, 15.68], [0.06, 1.329, 14.558], [2.019, 8.04, 11.726], [5.368, 9.921, 8.152], [6.104, 9.094, 16.88], [8.85, 0.353, 10.425], [7.222, 9.395, 11.965], [0.792, 3.009, 8.972], [7.914, 2.068, 6.698], [8.447, 5.785, 8.831], [2.76, 0.124, 5.958], [0.438, 2.083, 6.187], [7.738, 6.639, 10.032], [2.792, 8.955, 5.544], [0.891, 5.13, 11.916], [9.818, 8.764, 11.422], [0.339, 4.659, 16.994], [8.771, 6.307, 11.218], [2.333, 9.872, 14.051], [0.823, 3.657, 5.803], [3.504, 8.094, 11.03], [6.022, 1.262, 10.11], [7.936, 8.263, 9.708], [9.213, 2.072, 12.393], [2.177, 2.043, 11.373], [3.788, 9.513, 8.345], [1.086, 4.467, 8.254], [6.609, 2.054, 5.693], [2.963, 7.455, 6.375], [3.683, 6.544, 10.469], [4.731, 3.863, 6.068], [5.763, 2.33, 12.868], [4.796, 5.413, 9.933], [4.02, 1.155, 5.539], [1.279, 4.298, 13.27], [4.915, 6.674, 15.022], [4.632, 8.47, 12.119], [8.201, 5.135, 7.374], [9.337, 1.757, 5.945], [6.716, 5.608, 6.805], [2.015, 2.884, 9.985], [8.079, 3.522, 7.402], [2.84, 0.066, 7.577], [6.01, 0.874, 8.567], [6.198, 6.253, 10.118], [5.057, 2.26, 6.225], [9.622, 5.495, 6.604], [9.766, 1.58, 10.962], [6.094, 8.594, 12.836], [3.342, 8.028, 7.852], [1.396, 0.926, 5.497], [5.08, 5.308, 6.793], [2.604, 0.165, 15.458], [6.414, 6.276, 14.507], [7.493, 1.018, 7.888], [0.815, 1.011, 11.316], [5.995, 1.01, 15.733], [1.676, 6.366, 6.392], [4.846, 3.999, 10.659], [9.572, 2.487, 13.954], [9.939, 2.78, 9.877], [4.261, 6.503, 5.994], [3.483, 9.29, 9.926], [9.225, 9.618, 14.86], [0.707, 5.04, 6.741], [8.386, 9.343, 10.851], [0.707, 1.94, 7.769], [1.924, 2.928, 12.697], [5.08, 1.998, 7.838], [5.868, 9.379, 14.209], [9.134, 4.674, 22.964], [5.66, 10.179, 20.788], [7.593, 4.984, 18.74], [3.882, 2.087, 24.069], [7.382, 2.088, 24.071], [0.421, 2.417, 18.891], [5.631, 6.036, 24.444], [3.872, 0.995, 20.325], [2.243, 2.211, 20.611], [2.122, 7.406, 20.439], [3.517, 2.419, 18.284], [9.41, 7.61, 15.647], [0.378, 8.81, 22.688], [9.135, 3.231, 24.493], [3.882, 8.809, 22.685], [0.2, 7.685, 18.843], [9.652, 3.553, 16.998], [3.886, 6.088, 22.485], [4.402, 7.697, 19.21], [0.059, 10.337, 18.774], [7.376, 8.808, 22.686], [9.126, 9.922, 22.971], [7.38, 6.089, 22.485], [9.127, 0.788, 24.443], [2.041, 4.904, 20.825], [9.054, 8.846, 19.299], [5.63, 9.926, 22.974], [7.386, 3.559, 22.677], [2.131, 3.229, 24.487], [0.391, 1.031, 20.396], [7.546, 10.31, 18.85], [9.129, 3.549, 19.048], [9.144, 10.168, 20.891], [0.382, 6.09, 22.484], [5.634, 4.676, 22.962], [5.63, 0.791, 24.45], [0.379, 7.333, 24.074], [9.09, 2.179, 20.6], [3.88, 7.334, 24.074], [4.014, 10.304, 18.729], [9.126, 8.477, 24.498], [4.931, 3.497, 16.269], [6.241, 2.763, 14.652], [7.196, 7.766, 19.291], [7.544, 6.146, 20.386], [0.38, 2.086, 24.068], [2.13, 6.034, 24.44], [3.884, 3.558, 22.675], [2.13, 0.787, 24.441], [0.378, 0.839, 22.484], [2.379, 7.512, 16.804], [7.358, 1.121, 20.337], [7.376, 7.333, 24.075], [0.39, 7.737, 14.144], [0.388, 6.354, 20.351], [2.13, 9.921, 22.969], [5.756, 9.145, 18.811], [3.775, 6.231, 20.368], [5.669, 5.257, 20.732], [9.204, 4.859, 20.766], [3.707, 4.94, 18.856], [1.344, 10.34, 16.469], [3.888, 0.839, 22.486], [2.13, 8.476, 24.496], [2.083, 3.617, 19.175], [0.406, 4.994, 18.691], [7.377, 0.839, 22.487], [0.382, 3.559, 22.673], [5.627, 8.48, 24.503], [2.134, 4.673, 22.962], [9.13, 6.036, 24.442], [5.633, 3.233, 24.489], [0.004, 6.014, 16.241], [5.649, 3.728, 18.473], [6.585, 4.701, 14.354], [2.149, 8.861, 18.54], [7.661, 6.862, 15.385], [3.9, 9.791, 15.93], [2.103, 10.207, 20.743], [0.301, 9.791, 13.282], [2.914, 1.717, 15.376], [2.821, 7.267, 14.783], [7.546, 2.378, 18.568], [9.611, 0.535, 16.596], [8.248, 2.338, 14.848], [0.343, 6.769, 10.843], [5.543, 2.23, 20.253], [3.276, 2.925, 16.531], [1.841, 3.964, 16.903], [5.13, 2.302, 11.238], [2.233, 5.188, 14.177], [9.149, 8.868, 17.19], [6.597, 7.082, 13.068], [9.173, 7.394, 20.781], [10.366, 3.897, 13.997]]}, "structure_after_r2SCAN": {"cell_angstrom": [10.5, 10.5, 30.0], "elements": "O O Si O O O O O O Si Si O Si Si Si O O O Si O O O Si O O O Si Si O O Si O O O Si O Si O O Si O O O O O Si O Si O Si Si O O Si Si Si O O O O O Si O O O O Si Si O O O O Hf O O Hf Hf O O Hf O O O Hf O O O O O O O O O Hf O O O Hf Hf O O Hf O Hf O O Hf O Hf O Hf O O O Hf O Hf Hf O O O O O Hf Hf O Hf Hf Hf Hf O O O O O O Hf O O O O Hf O O O Th O Th O O O Th O Th O Th O Th O Al O Al O O O O O", "tags": "01111011100000101111101111100001011011100010001001100011011011101101010121122121111122211211222211222111122221212111122222112112111111221122222211111111111111111111111", "positions_angstrom": [[4.499, 5.243, 8.322], [3.661, 1.356, 11.326], [5.758, 9.95, 15.735], [0.219, 1.246, 14.578], [2.023, 8.071, 11.673], [5.368, 9.921, 8.152], [6.474, 9.076, 16.877], [8.937, 0.287, 10.483], [7.148, 9.446, 11.93], [0.792, 3.009, 8.972], [7.914, 2.068, 6.698], [8.447, 5.785, 8.831], [2.76, 0.124, 5.958], [0.438, 2.083, 6.187], [7.76, 6.574, 10.086], [2.792, 8.955, 5.544], [1.006, 5.184, 11.984], [9.78, 8.696, 11.65], [0.769, 4.569, 17.04], [8.792, 6.155, 11.248], [2.654, 9.788, 14.06], [0.823, 3.657, 5.803], [3.534, 8.069, 11.039], [6.071, 1.264, 10.099], [8.042, 8.197, 9.812], [9.364, 2.037, 12.441], [2.247, 2.013, 11.312], [3.788, 9.513, 8.345], [1.086, 4.467, 8.254], [6.609, 2.054, 5.693], [2.963, 7.455, 6.375], [3.696, 6.525, 10.468], [4.731, 3.863, 6.068], [5.856, 2.274, 12.835], [4.804, 5.389, 9.936], [4.02, 1.155, 5.539], [1.446, 4.276, 13.271], [5.228, 6.599, 15.03], [4.645, 8.362, 12.178], [8.201, 5.135, 7.374], [9.337, 1.757, 5.945], [6.716, 5.608, 6.805], [2.054, 2.862, 9.934], [8.079, 3.522, 7.402], [2.84, 0.066, 7.577], [6.01, 0.874, 8.567], [6.211, 6.224, 10.128], [5.057, 2.26, 6.225], [9.622, 5.495, 6.604], [9.849, 1.529, 10.997], [6.127, 8.573, 12.852], [3.342, 8.028, 7.852], [1.396, 0.926, 5.497], [5.08, 5.308, 6.793], [2.88, 0.076, 15.477], [6.693, 6.216, 14.425], [7.493, 1.018, 7.888], [0.907, 0.96, 11.28], [6.204, 0.98, 15.72], [1.676, 6.366, 6.392], [4.846, 3.976, 10.662], [9.761, 2.437, 14.005], [9.971, 2.738, 9.904], [4.261, 6.503, 5.994], [3.554, 9.268, 9.936], [9.484, 9.474, 14.921], [0.707, 5.04, 6.741], [8.418, 9.31, 10.961], [0.707, 1.94, 7.769], [2.027, 2.911, 12.626], [5.08, 1.998, 7.838], [5.927, 9.33, 14.239], [9.641, 4.519, 23.005], [6.189, 10.019, 20.818], [8.046, 4.813, 18.788], [4.389, 1.932, 24.11], [7.889, 1.933, 24.112], [0.904, 2.309, 18.968], [6.138, 5.881, 24.485], [4.369, 0.836, 20.397], [2.77, 2.073, 20.618], [2.637, 7.255, 20.453], [3.97, 2.308, 18.219], [9.731, 7.47, 15.659], [0.885, 8.655, 22.729], [9.642, 3.076, 24.534], [4.389, 8.654, 22.726], [0.69, 7.563, 18.923], [10.111, 3.44, 17.054], [4.393, 5.933, 22.527], [4.917, 7.55, 19.248], [0.5, 10.212, 18.81], [7.883, 8.653, 22.727], [9.634, 9.767, 23.012], [7.887, 5.934, 22.527], [9.634, 0.633, 24.484], [2.546, 4.754, 20.855], [9.538, 8.668, 19.375], [6.137, 9.771, 23.015], [7.894, 3.404, 22.718], [2.638, 3.074, 24.528], [0.877, 0.893, 20.431], [8.061, 10.164, 18.845], [9.61, 3.409, 19.1], [9.625, 10.016, 20.937], [0.889, 5.935, 22.525], [6.142, 4.521, 23.003], [6.138, 0.636, 24.491], [0.886, 7.178, 24.115], [9.57, 2.029, 20.649], [4.388, 7.179, 24.115], [4.509, 10.166, 18.802], [9.633, 8.322, 24.539], [5.275, 3.478, 16.215], [6.444, 2.735, 14.579], [7.674, 7.627, 19.36], [8.026, 5.984, 20.43], [0.887, 1.931, 24.109], [2.637, 5.879, 24.481], [4.391, 3.403, 22.717], [2.637, 0.632, 24.482], [0.885, 0.684, 22.526], [2.808, 7.327, 16.928], [7.855, 0.961, 20.364], [7.884, 7.178, 24.116], [0.739, 7.675, 14.237], [0.893, 6.212, 20.406], [2.637, 9.766, 23.01], [6.241, 9.004, 18.838], [4.292, 6.073, 20.401], [6.168, 5.109, 20.794], [9.698, 4.707, 20.809], [4.244, 4.773, 18.903], [1.592, 10.212, 16.421], [4.395, 0.684, 22.528], [2.637, 8.322, 24.538], [2.578, 3.486, 19.189], [0.876, 4.88, 18.729], [7.885, 0.684, 22.528], [0.889, 3.404, 22.715], [6.134, 8.325, 24.544], [2.641, 4.518, 23.003], [9.638, 5.881, 24.483], [6.14, 3.078, 24.53], [0.375, 5.911, 16.283], [6.131, 3.531, 18.422], [6.823, 4.65, 14.168], [2.63, 8.731, 18.591], [7.991, 6.725, 15.282], [4.143, 9.734, 16.087], [2.584, 10.06, 20.773], [0.574, 9.729, 13.355], [3.191, 1.632, 15.381], [3.098, 7.122, 14.876], [8.067, 2.197, 18.568], [9.856, 0.34, 16.714], [8.424, 2.359, 14.876], [0.329, 6.749, 10.856], [6.028, 2.067, 20.22], [3.657, 2.835, 16.506], [2.278, 3.907, 16.92], [5.175, 2.278, 11.236], [2.497, 5.077, 14.16], [9.554, 8.645, 17.258], [6.771, 7.109, 13.026], [9.66, 7.228, 20.844], [10.567, 3.845, 14.036]]}, "run_times": ["melt and quench of 2 cells with the learned potential PET-MAD, 64 runs (167 atoms): 3,600 to 5,682 s each on 4 vCPUs (AMD EPYC).", "r²SCAN relaxation, 127 runs (167 atoms): 162 to 1,112 s each on 16 vCPUs (AMD EPYC, Intel Xeon).", "HSE06 single point, 4 runs (167 atoms): 688 to 862 s each on 16 vCPUs (AMD EPYC, Intel Xeon)."]}